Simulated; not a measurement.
{"formula": "C28H14F10N4", "space_group": "P-1", "property": "orbital make-up of the electronic states", "method": {"name": "r²SCAN+rVV10, with Löwdin's projections of the states", "program": "our DFT code", "known_error": "In our tests on 61 crystals, our DFT code and VASP agreed within 0.05 eV on a centre and 1 point on a share nine times in ten, but another choice of orbitals often changes a share by 10 to 60% of itself, and typically moves a centre by 0.1 eV, or by 0.3 for an early metal's d and 0.7 for a metal's p."}, "notes": ["Our DFT code projects the states on free atoms' orbitals, made orthogonal by Löwdin's method, and our own script averages over energy, so counts and shares are approximate.", "A shell's centre is the mean energy of the middle 80% of its filled states, over all its element's atoms, and its marks are the means around their 10% and 90% points. Its count includes its share of the bonds, so a formally empty shell has one too.", "Energies are from the valence-band top, and states are counted down to −12 eV. A shell may have gaps between its marks, so its centre is a mean and needn't be a level. Weight in a distant band can pull a mark far out, and the centre too.", "The shares of the highest filled and the lowest empty state are means over any states that are degenerate with them. Those within 0.3 eV can differ, since a flatter band nearby can outweigh that state.", "The rest of the states lies in shells that aren't named, such as most elements' outer s, or in no orbital, as between the atoms.", "The remaining notes are on the crystal's structure and ground state.", "In a crystal of molecules, the gap in r²SCAN+rVV10 was typically 35 to 45% narrower than by G₀W₀ in our tests."], "caution": "Some of these results are doubtful; see the notes after them.", "values": {"filled_shells": {"C 2p": {"electrons_per_atom": 2.6, "centre_eV": -5.38, "lower_mark_eV": -10.0, "upper_mark_eV": -1.1}, "H 1s": {"electrons_per_atom": 0.7, "centre_eV": -5.89, "lower_mark_eV": -9.9, "upper_mark_eV": -2.7}, "N 2p": {"electrons_per_atom": 3.3, "centre_eV": -3.68, "lower_mark_eV": -8.4, "upper_mark_eV": -0.2}, "F 2p": {"electrons_per_atom": 5.2, "centre_eV": -6.77, "lower_mark_eV": -9.8, "upper_mark_eV": -4.0}}, "shares_within_0.3_eV_of_the_valence_band_top_percent": {"N 2p": 46, "C 2p": 40, "H 1s": 4, "F 2p": 1, "the rest": 8}, "shares_within_0.3_eV_of_the_conduction_band_bottom_percent": {"C 2p": 78, "N 2p": 14, "F 2p": 5, "the rest": 2}, "shares_of_the_highest_filled_state_percent": {"N 2p": 64, "C 2p": 13, "H 1s": 7, "F 2p": 1, "the rest": 14}, "shares_of_the_lowest_empty_state_percent": {"C 2p": 78, "N 2p": 14, "F 2p": 5, "the rest": 2}}, "structure": {"cell": {"a": 7.24, "b": 7.512, "c": 11.567, "alpha": 96.77, "beta": 90.73, "gamma": 109.05}, "sites": [["C", "2i", 0.0281, 0.4445, 0.3167], ["C", "2i", 0.0223, 0.1858, 0.4292], ["C", "2i", 0.0189, 0.4822, 0.7795], ["C", "2i", 0.034, 0.7506, 0.6748], ["C", "2i", 0.1465, 0.8698, 0.7708], ["C", "2i", 0.1331, 0.6048, 0.8717], ["C", "2i", 0.1952, 0.7988, 0.8674], ["C", "2i", 0.3537, 0.1718, 0.1956], ["C", "2i", 0.3611, 0.3195, 0.132], ["C", "2i", 0.4317, 0.0533, 0.3732], ["C", "2i", 0.4394, 0.21, 0.3089], ["C", "2i", 0.4516, 0.5071, 0.1817], ["C", "2i", 0.4638, 0.4533, 0.705], ["C", "2i", 0.4687, 0.6008, 0.6423], ["H", "2i", 0.1193, 0.2937, 0.4943], ["H", "2i", 0.2822, 0.0256, 0.1579], ["H", "2i", 0.296, 0.2884, 0.0439], ["H", "2i", 0.3553, 0.9084, 0.332], ["H", "2i", 0.3939, 0.3077, 0.6656], ["H", "2i", 0.4024, 0.5735, 0.5547], ["H", "2i", 0.4568, 0.6226, 0.1322], ["N", "2i", 0.0376, 0.9895, 0.5532], ["N", "2i", 0.4882, 0.9168, 0.5232], ["F", "2i", 0.0434, 0.7041, 0.2158], ["F", "2i", 0.1372, 0.5676, 0.4039], ["F", "2i", 0.2127, 0.0574, 0.7731], ["F", "2i", 0.1837, 0.5374, 0.9638], ["F", "2i", 0.3047, 0.9167, 0.9561]], "relaxed_in": "r²SCAN+rVV10", "starting_structure": "a measured one from the Crystallography Open Database"}, "ground_state": {"method": "r²SCAN+rVV10", "program": "our DFT code", "energy_above_hull_meV_per_atom": 406, "magnetic_order": "none"}, "notes_on_the_results": {"notes": ["What a shell has below the lowest energy that is counted, as in the 2s bands of N, O and F, is left out, so its count can be short. That limit may run through a band here, so the marks and centres of C 2p may depend on it.", "The remaining notes are on the crystal's structure and ground state.", "Its volume ends 6% smaller than in the measured structure from which it began. The calculation leaves out thermal and zero-point expansion."]}, "run_times": {"this_property": ["Our DFT code, r²SCAN+rVV10 single point with density of states (56 atoms, 48 k-points, 320-point k-mesh for the density of states): 3.0 min on 16 vCPUs (Intel Xeon)."]}}